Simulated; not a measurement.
{"formula": "Mn3S4", "space_group": "Fd-3m", "property": "plasma frequency and Fermi velocity", "method": {"name": "r²SCAN", "program": "The DFT code and BoltzTraP2 26.3.1", "known_error": "In our tests on 28 metals, its plasma frequencies missed the measured ones by 13% in the median and were mostly too high, most of all in the magnets Fe and FeSn, at 1.7 and 2.6 times the measured."}, "notes": ["BoltzTraP2 interpolated the bands from 84 irreducible k-points. The sums over the Fermi surface are at 300 K, without spin–orbit coupling. The plasma frequency is Drude's, unscreened. All electrons are taken to have one mean free path λ, which isn't calculated. Correlations that make electrons heavier are left out.", "These are the figures of the magnetic order that is given, and can change much with that order.", "The remaining notes are on the crystal's structure and ground state.", "Without a U, r²SCAN can turn an insulating sulfide or selenide with moments into a metal, as r²SCAN did GaV₄S₈ in our tests, though most such metals had no gap in HSE06 either.", "r²SCAN can give a metal moments that are too large, or that the real one lacks, and can choose the wrong order.", "r²SCAN's large moments on Mn made several metals' volumes over 5% too large in our tests."], "caution": "The crystal's structure or ground state is in some doubt; see the notes after the results.", "structure": {"origin_choice": 2, "cell": {"a": 10.192}, "sites": [["Mn", "8a", 0.125, 0.125, 0.125], ["Mn", "16d", 0.5, 0.5, 0.5], ["S", "32e", 0.2591, 0.2591, 0.2591]], "relaxed_in": "r²SCAN", "starting_structure": "a calculated one from the Alexandria database"}, "values": {"plasma_frequency_eV": 1.93, "rms_fermi_velocity_1e5_m_per_s": 2.34, "resistivity_times_mean_free_path_1e-16_ohm_m2": 33.6, "spin_polarisation_of_current_percent": 100}, "ground_state": {"method": "r²SCAN", "program": "dft", "energy_above_hull_meV_per_atom": 31, "magnetic_order": "ferrimagnetic", "kind_of_order_is_decided_in_this_method": false}, "notes_on_the_results": {"notes": ["The mean plasma frequency is 1.93 eV for the majority spin and 0.00 eV for the minority spin, which add in squares. In these sums the two spins have 0.49 and 0.00 states per eV and atom. With one relaxation time, the current's spin polarisation is 100%, in favour of the majority spin.", "The remaining notes are on the crystal's structure and ground state.", "Another structure of this formula, one built by analogy with a form of V₃S₄, in space group P-1, lies 10 meV per atom below the crystal.", "The magnetic order is undecided, since the lowest states are too close to rank with confidence.", "The Mn ions lie on a symmetry axis and, by a rough count from the net moment, may have their d level partly filled, and no run started from a Jahn–Teller distortion that alternates from ion to ion. So r²SCAN could have missed a gap that needs such a distortion, or an order of the orbitals or charges.", "In its magnetic order, a distortion shifts atoms by up to 0.04 Å, which is averaged out in the structure that is given."]}, "run_times": {"this_property": ["r²SCAN single point with band energies, 5 runs (14 atoms, 7×7×7 k-mesh, spin-polarised): from 9 s (bands at 35 k-points) to 58 s (bands at 320 k-points) on 16 vCPUs, summing to 2.7 min.", "BoltzTraP2, band interpolation and Boltzmann transport, 3 runs (14 atoms, 7 bands): from 4 s (20 irreducible k-points) to 4 s (84 irreducible k-points) on 4 vCPUs (AMD EPYC), summing to 12 s.", "Together these used 43 vCPU-minutes."]}}